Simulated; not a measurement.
{"formula": "NdVO4", "space_group": "I4_1/amd", "property": "the electronic and static permittivities, Born charges and optical vibrations at Γ", "method": {"name": "the dielectric response, starting from the crystal as relaxed in r²SCAN", "program": "our DFT code", "run_in": "r²SCAN", "as_run": ["Our DFT code calculated the response to a field and the vibrations at Γ by perturbation theory in r²SCAN, for the relaxed crystal."], "by_quantity": ["birefringence: r²SCAN, of the electrons alone, at long wavelengths; in size", "refractive index: r²SCAN, of the electrons alone, at long wavelengths"], "in_general": "Perturbation theory gives the electronic permittivity and, except in most magnets, the Born charges. Where it can't take the ground state's functional, another stands in. Harmonic vibrations give the ions' part. Against measurements, r²SCAN's electronic permittivity was typically 5% off (HSE06's 2%), at worst 31% high or 66% low, and the top frequency 3%. Across 120 crystals, r²SCAN's static permittivity was typically 4% off below 20, and 21% above. Our DFT code gives the electrons' response and force constants. A repeat uses VASP. Our own scripts take slopes where runs give only forces or Berry phases, impose symmetry and sum rules, find the modes, and apply Gonze and Lee's formulas.", "caveats": ["Our PAW files hold the 4f electrons of Nd in the core, as those of a trivalent ion, so its 4f moments and levels are left out unless a method treats that shell by name."]}, "notes": ["Our DFT code calculated the response to a field and the vibrations at Γ by perturbation theory in r²SCAN, for the relaxed crystal."], "structure": {"origin_choice": 2, "cell": {"a": 7.362, "c": 6.437}, "sites": [["Nd", "4a", 0, 0.75, 0.125], ["V", "4b", 0, 0.25, 0.375], ["O", "16h", 0, 0.0708, 0.2062]], "relaxed_in": "r²SCAN", "starting_structure": "a measured one from the Crystallography Open Database"}, "values": {"electronic_permittivity": 3.91, "static_permittivity": 10.6, "refractive_index": 1.977, "birefringence": 0.202, "lowest_optical_vibration_at_Γ_in_cm⁻¹": 85, "highest_vibration_at_Γ_without_the_longitudinal_shift_in_cm⁻¹": 898, "highest_vibration_at_Γ_with_the_longitudinal_shift_in_cm⁻¹": 955}, "notes_on_the_results": {"notes": ["Electronic permittivity ε∞, with the ions held: 3.64 in the plane of a and b and 4.45 along c, with a mean of 3.91. Well below the gap and above the vibrations, the mean gives a refractive index of 1.977, and the birefringence is 0.202, with the higher index for a field along c.", "Born charges in e, as means over directions: Nd +4.48 (principal values +4.19, +4.19 and +5.05), V +3.80 (principal values +3.32, +3.32 and +4.78), O −2.07 (principal values −3.93, −1.52 and −0.77).", "Static permittivity, with the ions free and the cell held: 9.20 in the plane of a and b and 13.3 along c, with a mean of 10.6. Of the 6.66 that the ions add to the mean, 2.39 comes from the vibration at 227 cm⁻¹ (kinetic energy 45% O, 43% Nd and 12% V), 2.39 from that at 169 cm⁻¹ (38% O, 36% Nd and 26% V) and 0.87 from that at 787 cm⁻¹ (67% O and 33% V). The polar vibrations' mean frequency, weighted by what each adds and taken over inverse squares, is 219 cm⁻¹.", "Optical vibrations at Γ, without the longitudinal shift, run from 85 to 898 cm⁻¹, and number 33. The lowest one's kinetic energy is 100% O, and the highest one's 100% O. With the field that a long polar wave brings, the highest frequency in any direction is 955 cm⁻¹, and that vibration's kinetic energy is 66% O and 34% V."]}, "run_times": {"this_calculation": ["Our DFT code, r²SCAN DFPT Γ-point phonons, permittivity and Born charges with their ground state (12 atoms, 45 k-points): 2.2 min on 16 vCPUs (Intel Xeon)."]}}